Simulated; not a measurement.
{"formula": "CaTe2O5", "space_group": "P2_1/c", "property": "electronic permittivity and Born charges", "method": {"name": "HSE06 perturbation theory, with the ions held, on the structure from r²SCAN", "program": "dft", "known_error": "In our tests of HSE06 on 19 crystals without moments, the electronic permittivity was typically 2% from the measured one, and at worst 35% too low."}, "notes": ["Those differ slightly, which adds to the error of any difference between the runs, and can by itself fail a check.", "The indices and the reflectance, at normal incidence, hold well below the gap and above the vibrations, and the polarisability is by Clausius and Mossotti's relation. A single permittivity is a mean over directions, and the single index and the reflectance follow from the mean electronic permittivity. The principal indices are listed lowest first, and the birefringence is their spread.", "Tensors have x along a and y in the plane of a and b, and a Born tensor is that of the atom at its site's listed position, with a row for each direction of the field. An element's sites are numbered in the structure's order.", "The structure's stability wasn't tested in HSE06.", "The values leave out spin–orbit coupling.", "The remaining notes are on the crystal's structure and ground state.", "The gap in r²SCAN is typically 20 to 30% too narrow, by our tests."], "caution": "Some of these results are doubtful; see the notes after them.", "structure": {"cell": {"a": 9.469, "b": 5.735, "c": 11.093, "beta": 114.76}, "sites": [["Ca", "4e", 0.0221, 0.2012, 0.1396], ["Te", "4e", 0.2612, 0.6809, 0.2215], ["Te", "4e", 0.3492, 0.143, 0.4901], ["O", "4e", 0.1171, 0.6428, 0.5866], ["O", "4e", 0.1391, 0.511, 0.2855], ["O", "4e", 0.2043, 0.522, 0.8453], ["O", "4e", 0.2253, 0.0883, 0.5977], ["O", "4e", 0.4779, 0.6066, 0.0909]], "relaxed_in": "r²SCAN", "starting_structure": "a measured one from the Crystallography Open Database"}, "values": {"electronic_permittivity": 3.4, "refractive_index": 1.84, "principal_refractive_indices": [1.777, 1.809, 1.938], "birefringence": 0.16, "reflectance_below_the_gap": 0.088, "electronic_polarisability_Å3_per_formula_unit": 14.5, "electronic_permittivity_tensor": [[3.48, 0, -0.24], [0, 3.16, 0], [-0.24, 0, 3.55]], "born_charges_e": [{"site": "Ca", "mean": 2.63, "tensor": [[2.96, 0.18, 0.26], [0.05, 2.47, 0], [0.07, -0.27, 2.47]]}, {"site": "Te1", "mean": 3.53, "tensor": [[2.73, -0.91, -1.09], [-0.28, 3.97, 0.64], [-1.18, 1.51, 3.9]]}, {"site": "Te2", "mean": 3.54, "tensor": [[4.71, -0.32, -0.78], [0.4, 2.2, -0.15], [-0.63, 0, 3.71]]}, {"site": "O1", "mean": -1.8, "tensor": [[-1.33, -0.44, -0.32], [-0.55, -1.81, -0.51], [-0.37, -0.18, -2.24]]}, {"site": "O2", "mean": -1.92, "tensor": [[-2.25, -0.25, 0.28], [-0.49, -1.93, 0.11], [0.67, 0.09, -1.57]]}, {"site": "O3", "mean": -1.98, "tensor": [[-1.52, 0.01, -0.24], [-0.24, -1.89, 0.64], [0, 1.4, -2.53]]}, {"site": "O4", "mean": -2.25, "tensor": [[-2.53, -0.94, 1.49], [-0.13, -1.86, 0.82], [1.09, 1.18, -2.35]]}, {"site": "O5", "mean": -1.76, "tensor": [[-2.76, -0.81, 0.4], [0.05, -1.14, -0.13], [0.34, -0.33, -1.38]]}]}, "ground_state": {"method": "r²SCAN", "program": "dft", "energy_above_hull_meV_per_atom": 0, "magnetic_order": "none"}, "notes_on_the_results": {"notes": ["The field's k-mesh was a little too coarse. So HSE06's response is corrected by two thirds of the change that r²SCAN shows from that mesh to a converged one, since HSE06's electronic permittivity changed by about that share in our tests. Uncorrected, the mean electronic permittivity is 3.39."]}, "run_times": {"this_property": ["HSE06 single point (32 atoms, 9 k-points): 31 s on 16 vCPUs (AMD EPYC).", "HSE06 DFPT permittivity and Born charges with their ground state (32 atoms, 9 k-points): 18 min on 32 vCPUs (AMD EPYC).", "r²SCAN DFPT permittivity and Born charges with their ground state (32 atoms, 9 k-points): 2.4 min on 16 vCPUs (AMD EPYC).", "r²SCAN DFPT permittivity and Born charges with their ground state (32 atoms, 16 k-points, further k-points of its own for the field's response): 33 s on 16 vCPUs (AMD EPYC).", "Together these used 10 vCPU-hours."]}}